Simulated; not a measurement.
{"formula": "CrP2", "space_group": "C2/m", "property": "phonon-limited electrical resistivity", "method": {"name": "Harmonic phonons and their coupling to the electrons by linear response in r²SCAN, without spin–orbit coupling, and then the Boltzmann equation, whose result our own script scales to the converged plasma energy", "program": "dft", "known_error": "In our tests it gave 0.35 to 1.6 times the measured resistivities of 37 compounds, and typically 0.85 times."}, "notes": ["The mesh of phonons stands for a supercell 11 Å wide. The electrons' smearing of 0.4 eV, with which the phonons were calculated, can hide a weak charge-density wave. For the sums over the Fermi surface, the phonons and their coupling were interpolated onto a much denser mesh.", "The resistivity that is given without an axis is the inverse of the conductivity's mean over directions, the mean free path is a mean too, and the plasma energy a root mean square.", "The wire is a square one along the best of three directions at right angles, whose walls scatter every electron diffusely. Wires in other directions may differ: in our two tests on cubic metals, they gave up to 7% more in NiAl, and about twice as much in ReO₃.", "In our tests on 20 superconductors, λ in r²SCAN was typically 1.5 times the value inferred from experiment.", "The remaining notes are on the crystal's structure and ground state.", "The measured crystal that matches it was made under high pressure, and may be only metastable at normal pressure.", "A real form can lie above another if it is made at high pressure or temperature. DFT can also misrank two forms, as r²SCAN puts rutile above anatase, and hcp Co above bcc.", "r²SCAN puts the magnetic metals Cr, Fe and Co too low in energy beside many of their compounds, so one that has been made can seem unstable, most of all where that element is among its competing phases."], "caution": "Some of these results are doubtful; see the notes after them.", "values": {"resistivity_300K_microohm_cm": 46, "principal_resistivity_300K_microohm_cm": [24, 75, 100], "directions_of_principal_resistivity": ["at 11° to c", "at 19° to a", "along b"], "resistivity_rise_300K_percent_per_K": 0.43, "resistivity_77K_microohm_cm": 3.0, "resistivity_of_8nm_wire_along_best_of_three_axes_300K_microohm_cm": 53, "current_weighted_mean_free_path_300K_nm": 8.2, "drude_lifetime_300K_fs": 22, "electronic_thermal_conductivity_by_wiedemann_franz_300K_W_per_m_K": 16, "plasma_energy_eV": 2.2, "principal_plasma_energy_eV": [1.5, 1.7, 3.0], "directions_of_principal_plasma_energy": ["along b", "at 16° to a", "at 13° to c"], "root_mean_square_fermi_speed_1e6_m_per_s": 0.34, "states_of_both_spins_at_fermi_level_per_eV_per_atom": 0.2, "electron_phonon_coupling_lambda": 0.21, "transport_electron_phonon_coupling": 0.22, "phonon_energy_below_which_half_of_the_transport_coupling_lies_meV": 32, "phonon_energy_below_which_half_of_the_resistivity_at_77K_lies_meV": 26}, "structure": {"cell": {"a": 8.132, "b": 3.008, "c": 7.054, "beta": 119.44}, "sites": [["Cr", "4i", 0.1578, 0, 0.2047], ["P", "4i", 0.1447, 0, 0.5289], ["P", "4i", 0.3985, 0, 0.0963]], "relaxed_in": "r²SCAN", "starting_structure": "a measured one from the Crystallography Open Database"}, "ground_state": {"method": "r²SCAN", "program": "dft", "energy_above_hull_meV_per_atom": 79, "magnetic_order": "none"}, "notes_on_the_results": {"notes": ["In μΩ cm, the resistivity is 1207 times the transport coupling, λ_tr, over the square of the plasma energy in eV, times 0.85 for how fully 300 K excites the phonons, and times 0.99 for the rest: the current favours the states that scatter least, and the bands change within kT of the Fermi level. The rise with temperature and the value at 77 K are by Ziman's formula, which at 77 K lay 10 to 80% above the full Boltzmann equation in our tests.", "The mean free path isn't scaled to the converged plasma energy, and its convergence with the mesh for the Fermi surface wasn't checked. With an eighth of the points on the mesh for the Fermi surface, the resistivity comes out within 1%, and the wire's differs by under 1%. The full mesh's density of states is within 3% of the converged one. The phonons' own mesh wasn't refined. At q = (0, 0, 0.5), q = (0.5, 0.5, 0) and q = (1, 0, −0.5) in the reciprocal axes of the cell that is given, where a distortion would double the primitive cell, the phonons are merely interpolated, so an instability there could be missed.", "The remaining notes are on the crystal's structure and ground state.", "Another structure of this formula, one built by analogy with a form of CrSb₂, in space group Pnnm, lies 68 meV per atom below the crystal."]}, "run_times": {"this_property": ["r²SCAN single point, 2 runs (6 atoms): 5 s (120 k-points) and 16 s (1,200 k-points) on 4 vCPUs (AMD EPYC).", "r²SCAN relaxation (6 atoms, 480 k-points, 4 steps): 8 s on 16 vCPUs (AMD EPYC).", "r²SCAN DFPT electron–phonon coupling with its ground state, Boltzmann resistivity and Eliashberg equations (6 atoms, 648 k-points, 24-point q-mesh, 12,288-point fine k- and q-mesh): 21 min on 60 vCPUs (Intel Xeon).", "Together these used 21 vCPU-hours."]}}